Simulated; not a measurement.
{"formula": "Ag2CuAsSe4", "space_group": "I-4", "property": "Seebeck coefficient against doping and temperature", "of": {"carriers": "electrons"}, "method": {"name": "Boltzmann equation at a constant relaxation time, on r²SCAN's bands with spin–orbit coupling and without rVV10", "program": "The DFT code and BoltzTraP2 26.3.1", "known_error": "In our tests on six undoped semimetals at 300 K, it had the wrong sign in four, and missed the measured coefficients by 9 to 177 μV/K. In later tests with the DFT code on ScAs and WSi₂, whose bands overlap by over 1 eV, it had the right signs, and missed their small coefficients by up to 7 μV/K. In our tests on 18 doped crystals with gaps under 1 eV in r²SCAN, it missed 76 measured coefficients by 24 μV/K in the median, and nine in ten by under 100."}, "notes": ["BoltzTraP2 interpolated the bands from 339 k-points that symmetry leaves distinct, and misses further points near the edges by about 2 meV.", "The undoped values hang on the gap, and the coefficient above all on the assumption that electrons and holes have the same relaxation time.", "Each mass is that of one parabolic band with as many electrons and the same conductivity or Seebeck coefficient. Those are of the electrons alone, and count the undoped crystal's own among them.", "The values without an axis are for grains of all orientations side by side.", "While one sign of carrier conducts, the coefficient depends on how the relaxation time changes with energy, and not on its length. The second set of values has scattering in proportion to the density of states, which in doped crystals missed measurements by more, nearly always falling short, and sometimes had the wrong sign.", "Doping only moves the Fermi level in the static crystal's bands, which is crude at 10²¹ per cm³. Phonon drag and polarons are left out, and whether the crystal can be so doped or so heated isn't calculated.", "The remaining notes are on the crystal's structure and ground state.", "r²SCAN+rVV10 puts Cu's and Ag's filled d levels too high, so such a compound's gap is typically 0.6 to 1.1 eV too narrow, and can close."], "caution": "Some of these results are doubtful; see the notes after them.", "structure": {"cell": {"a": 5.946, "c": 10.825}, "sites": [["Ag", "2a", 0, 0, 0], ["Ag", "2c", 0, 0.5, 0.25], ["Cu", "2b", 0, 0, 0.5], ["As", "2d", 0, 0.5, 0.75], ["Se", "8g", 0.214, 0.2524, 0.622]], "relaxed_in": "r²SCAN+rVV10", "starting_structure": "a calculated one from the Alexandria database"}, "values": {"net_doping_per_cm3": [1e+18, 1e+19, 1e+20, 1e+21], "seebeck_coefficient_microvolt_per_K": {"300 K": [-71, -133, -83, -31], "600 K": [-28, -61, -136, -65], "900 K": [-2, -13, -93, -91]}, "seebeck_coefficient_with_scattering_by_density_of_states_microvolt_per_K": {"300 K": [-52, 14, 7, 14], "600 K": [-31, -22, 21, 20], "900 K": [-22, -20, -2, 22]}, "seebeck_coefficient_by_axis_microvolt_per_K": {"a": {"300 K": [-67, -150, -90, -37], "600 K": [-37, -72, -149, -73], "900 K": [-19, -30, -111, -98]}, "c": {"300 K": [-77, -109, -69, 2], "600 K": [-11, -40, -105, -30], "900 K": [40, 30, -44, -60]}}, "conductivity_over_relaxation_time_1e18_per_ohm_m_s": {"300 K": [0.78, 1.4, 7.0, 29], "600 K": [2.7, 2.8, 6.2, 28], "900 K": [6.1, 6.1, 7.3, 26]}, "conductivity_over_relaxation_time_by_axis_1e18_per_ohm_m_s": {"a": {"300 K": [0.67, 1.3, 7.3, 37], "600 K": [2.7, 2.9, 6.5, 35], "900 K": [6.4, 6.5, 7.9, 32]}, "c": {"300 K": [0.99, 1.7, 6.5, 15], "600 K": [2.7, 2.8, 5.4, 15], "900 K": [5.4, 5.4, 6.0, 14]}}, "undoped_seebeck_coefficient_microvolt_per_K": {"300 K": -50, "600 K": -24, "900 K": -1}, "undoped_seebeck_coefficient_with_scattering_by_density_of_states_microvolt_per_K": {"300 K": -61, "600 K": -31, "900 K": -22}, "undoped_seebeck_coefficient_by_axis_microvolt_per_K": {"a": {"300 K": -40, "600 K": -32, "900 K": -18}, "c": {"300 K": -64, "600 K": -8, "900 K": 41}}, "undoped_conductivity_over_relaxation_time_1e18_per_ohm_m_s": {"300 K": 0.74, "600 K": 2.7, "900 K": 6.1}, "undoped_conductivity_over_relaxation_time_by_axis_1e18_per_ohm_m_s": {"a": {"300 K": 0.64, "600 K": 2.7, "900 K": 6.4}, "c": {"300 K": 0.94, "600 K": 2.7, "900 K": 5.4}}, "undoped_carriers_of_each_sign_per_cm3": {"300 K": 3e+18, "600 K": 2.3e+19, "900 K": 7.4e+19}, "fermi_level_above_the_conduction_band_bottom_eV": {"300 K": [0.04, 0.07, 0.18, 0.39], "600 K": [0.05, 0.06, 0.15, 0.37], "900 K": [0.06, 0.06, 0.11, 0.34]}, "conductivity_mass_in_electron_masses": {"300 K": [0.16, 0.22, 0.4, 0.96], "600 K": [0.37, 0.38, 0.48, 1.0], "900 K": [0.59, 0.59, 0.64, 1.1]}, "seebeck_mass_in_electron_masses": {"300 K": [0.19, 0.3, 0.63, 1.0], "600 K": [0.52, 0.54, 0.69, 1.1], "900 K": [0.76, 0.76, 0.81, 1.1]}, "highest_power_factor_over_relaxation_time_1e10_W_per_m_K2_s": {"300 K": 4.9, "600 K": 14, "900 K": 22}, "doping_at_that_power_factor_per_cm3": {"300 K": 8e+19, "600 K": 3e+20, "900 K": 7e+20}, "seebeck_coefficient_at_that_power_factor_microvolt_per_K": {"300 K": -93, "600 K": -106, "900 K": -103}, "with_a_coefficient_of_at_least_100_microvolt_per_K": {"highest_power_factor_over_relaxation_time_1e10_W_per_m_K2_s": {"300 K": 4.9}, "doping_at_that_power_factor_per_cm3": {"300 K": 6e+19}, "seebeck_coefficient_at_that_power_factor_microvolt_per_K": {"300 K": -100}}, "gap_of_these_bands_eV": 0.0}, "ground_state": {"method": "r²SCAN+rVV10", "program": "dft", "energy_above_hull_meV_per_atom": 35, "magnetic_order": "none"}, "notes_on_the_results": {"notes": ["The undoped crystal's own electrons and holes change the coefficient by 10 μV/K or more up to 10¹⁹ per cm³ at 300 K, up to 10²⁰ at 600 K and up to 10²⁰ at 900 K, and the second set's often at heavier doping and lower temperature too. Those values hang on the gap, and on giving electrons and holes the same relaxation time. r²SCAN can close a real gap. HSE06 gives these bands a gap of 0.41 eV.", "The bands have next to no gap or overlap, against a gap or overlap of under 0.05 eV without spin–orbit coupling. A narrow gap or an overlap can change much with the method, and these results with it.", "Within 0.3 eV of their bottom, the conduction bands have minima at Γ (one valley) and at the zone-boundary point k = (0.5, 0.5, 0) (2 valleys, 0.10 eV higher). Here k is in the reciprocal axes of the conventional cell. Valleys with a barrier of under 15 meV between them count as one.", "If the real crystal has a gap, even HSE06 may leave it too narrow or closed, since the structure was relaxed without one, which can move the bonds that set it.", "The highest power factor is sought among the dopings of 10¹⁷ to 10²¹ per cm³ that give the coefficient the carriers' own sign, and leave the Fermi level within 0.5 eV of the gap. At 300 K its coefficient is under 100 μV/K in size, so the carriers' own conduction of heat would leave a poor thermoelectric."]}, "run_times": {"this_property": ["r²SCAN single point, 2 runs (8 atoms): 11 s (4×4×4 k-mesh) and 22 s (200 k-points) on 4 vCPUs (AMD EPYC).", "r²SCAN single point with band energies, 4 runs (8 atoms, 128 k-points): from 17 s (bands at 18 k-points) to 35 s (bands at 97 k-points) on 4 vCPUs (AMD EPYC), summing to 89 s.", "r²SCAN single point with band energies (8 atoms, 128 k-points, bands at 571 k-points): 33 s on 16 vCPUs (AMD EPYC).", "r²SCAN+SOC single point with band energies, 4 runs (8 atoms, 5×5×5 k-mesh): from 22 s (bands at 21 k-points) to 71 s (bands at 182 k-points) on 16 vCPUs (AMD EPYC), summing to 3.1 min.", "BoltzTraP2, band interpolation and Boltzmann transport (8 atoms, 10 bands, 339 irreducible k-points): 13 s on 4 vCPUs (Intel Xeon).", "BoltzTraP2, band interpolation and search for valleys (8 atoms, 10 bands, 339 irreducible k-points): 14 s on 4 vCPUs (Intel Xeon).", "Together these used 68 vCPU-minutes."]}}